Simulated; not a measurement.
{"formula": "Rb2PbZrSe4", "space_group": "P2/m", "property": "electric field gradients and quadrupole couplings", "method": {"name": "r²SCAN+rVV10", "program": "dft", "known_error": "In our tests on 74 crystals, 83 quadrupole couplings of various elements lay typically 10% from the measured ones, and within 25% four times in five, though small ones can be far off."}, "notes": ["The gradients are for atoms at rest. Vzz is the tensor's principal value of largest size. A coupling is the size of eQVzz/h, for the isotope's tabulated quadrupole moment Q (Stone, IAEA, INDC(NDS)-0833, 2021). A site's number counts its element's sites in the structure's order.", "Spin–orbit coupling is left out, which can move the gradients at and beside Pb. In our tests it moved some heavy elements' by next to nothing, and Bi's in Bi₂Se₃ by over half.", "We haven't compared a gradient at Pb with measurement, so the known error doesn't cover it."], "caution": "The crystal's structure or ground state is in some doubt; see the notes after the results.", "structure": {"cell": {"a": 7.468, "b": 4.132, "c": 8.124, "beta": 106.18}, "sites": [["Rb", "1a", 0, 0, 0], ["Rb", "1e", 0.5, 0.5, 0], ["Pb", "1f", 0, 0.5, 0.5], ["Zr", "1g", 0.5, 0, 0.5], ["Se", "2m", 0.2667, 0, 0.6991], ["Se", "2n", 0.2938, 0.5, 0.3088]], "relaxed_in": "r²SCAN+rVV10", "starting_structure": "a calculated one from the Alexandria database"}, "values": {"sites": {"Rb1": {"Vzz_1e21_V_per_m2": -4.08, "asymmetry": 0.72, "Vzz_axis": "at 44° to its shortest bond (to Se)", "isotope": "87Rb", "quadrupole_coupling_size_MHz": 13.2, "highest_NQR_line_MHz": 7.14}, "Rb2": {"Vzz_1e21_V_per_m2": -6.22, "asymmetry": 0.15, "Vzz_axis": "at 44° to its shortest bond (to Se)", "isotope": "87Rb", "quadrupole_coupling_size_MHz": 20.1, "highest_NQR_line_MHz": 10.1}, "Pb": {"Vzz_1e21_V_per_m2": 6.14, "asymmetry": 0.34}, "Zr": {"Vzz_1e21_V_per_m2": -7.16, "asymmetry": 0.29, "isotope": "91Zr", "quadrupole_coupling_size_MHz": 30.5, "highest_NQR_line_MHz": 8.99}, "Se1": {"Vzz_1e21_V_per_m2": 4.08, "asymmetry": 0.69}, "Se2": {"Vzz_1e21_V_per_m2": -4.03, "asymmetry": 0.45}}}, "ground_state": {"method": "r²SCAN+rVV10", "program": "dft", "energy_above_hull_meV_per_atom": 15, "magnetic_order": "none"}, "notes_on_the_results": {"notes": ["The remaining notes are on the crystal's structure and ground state.", "Spin–orbit coupling narrows the gap in r²SCAN+rVV10 little, if at all. In our tests on such compounds of Pb, Bi or Po, that gap was typically 20 to 30% narrower than HSE06's, which may itself be too wide."]}, "run_times": {"this_property": ["r²SCAN+rVV10 single point with electric field gradients (8 atoms, 168 k-points): 30 s on 4 vCPUs (Intel Xeon)."]}}